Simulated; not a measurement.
{"formula": "BaNiZn11", "space_group": "C2/m", "property": "relaxed structure and formation energy", "method": {"name": "r²SCAN", "program": "dft", "known_error": "On alloys and other crystals with few anions or none in our tests, it missed measured formation enthalpies by 0.05 eV per atom and volumes by 1.5% on average. Its competing phases and elements may have used any of our builds. Put on one zero, their energies agreed within 0.13 meV per atom in nine of ten, but about one magnetic run in fifty ended in another state."}, "notes": ["A learned potential took the relaxation's first steps, and DFT finished it. No distortion of lower symmetry was looked for, except any that an order of spins or orbitals brings, so the crystal may be unstable against one.", "The hull is built from a list of measured and predicted phases of these elements, in the same method. Most of those were relaxed by a learned potential and then loosely by DFT, which in a few left the potential's cell as it was.", "In our tests the cohesive energies of 22 transition metals missed by 0.4 eV per atom on average, and a compound carries its elements' errors in proportion.", "The states at the Fermi level are averaged over about 0.1 eV.", "A label such as Zn1 counts that element's sites, in the structure's order.", "The formation energy is relative to bcc Ba, ferromagnetic fcc Ni and hcp Zn.", "Our list of phases has no other structure of this formula, so none was compared."], "structure": {"cell": {"a": 4.973, "b": 12.878, "c": 6.966, "beta": 109.75}, "sites": [["Ba", "2a", 0, 0, 0], ["Ni", "2d", 0, 0.5, 0.5], ["Zn", "2c", 0, 0, 0.5], ["Zn", "4e", 0.25, 0.25, 0], ["Zn", "8j", 0.1133, 0.3817, 0.2484], ["Zn", "8j", 0.1847, 0.1752, 0.3622]], "relaxed_in": "r²SCAN", "before_relaxation": {"source": "a calculated one from the Alexandria database", "space_group": "C2/m", "cell": {"a": 5.037, "b": 13.157, "c": 7.049, "beta": 109.86}, "sites": [["Ba", "2a", 0, 0, 0], ["Ni", "2d", 0, 0.5, 0.5], ["Zn", "2c", 0, 0, 0.5], ["Zn", "4e", 0.25, 0.25, 0], ["Zn", "8j", 0.1115, 0.3842, 0.2444], ["Zn", "8j", 0.1856, 0.1743, 0.3624]]}}, "values": {"formation_energy_eV_per_atom": -0.123, "energy_above_hull_meV_per_atom": 106, "cohesive_energy_eV_per_atom": 1.88, "band_gap_eV": 0.0, "states_at_fermi_level_per_eV_per_atom": 0.44, "unenhanced_sommerfeld_coefficient_mJ_per_K2_per_mol_of_atoms": 1.05, "density_g_per_cm3": 7.24, "volume_Å3_per_atom": 16.15, "magnetic_order": "none", "dimensions_of_bonding": 3, "is_polar": false, "nearest_neighbours_Å": {"Ni–Zn": 2.49, "Zn–Zn": 2.49, "Ba–Zn": 3.28}, "neighbours": {"Ba": "18 Zn at 3.28 to 3.48 Å and 2 Ni at 3.53 Å", "Ni": "10 Zn (2 at 2.49, 4 at 2.53 and 4 at 2.73 Å) and 2 Ba at 3.53 Å [icosahedron]", "Zn1": "2 Ni at 2.49 Å, 8 Zn (4 at 2.61 and 4 at 2.73 Å) and 2 Ba at 3.48 Å [icosahedron]", "Zn2": "10 Zn at 2.49 to 2.88 Å and 2 Ba at 3.45 Å [icosahedron]", "Zn3": "1 Ni at 2.53 Å, 9 Zn at 2.61 to 3.26 Å and 2 Ba at 3.32 and 3.36 Å", "Zn4": "12 Zn at 2.62 to 3.14 Å, 1 Ni at 2.73 Å and 1 Ba at 3.28 Å"}, "lowest_mixture_of_other_formulas": [{"formula": "BaZn13", "space_group": "Fm-3c", "share_of_atoms": 0.673, "formation_energy_eV_per_atom": -0.216, "structure_is_from": "the Materials Project"}, {"formula": "BaZn5", "space_group": "Cmcm", "share_of_atoms": 0.173, "formation_energy_eV_per_atom": -0.26, "structure_is_from": "the Materials Project"}, {"formula": "NiZn", "space_group": "P4/mmm", "share_of_atoms": 0.154, "formation_energy_eV_per_atom": -0.254, "structure_is_from": "the Materials Project"}], "energy_above_that_mixture_meV_per_atom": 106}, "notes_on_the_results": {"notes": ["No lower state came from starting with parallel or opposed spins."]}, "run_times": {"relaxation_and_ground_state": ["The learned potential PET-OMat, first guess at the structure, which DFT may not use (13 atoms): 8 s on 4 vCPUs (Intel Xeon).", "r²SCAN single point, 2 runs (13 atoms): 17 s (192 k-points, light settings) and 20 s (48 k-points, spin-polarised) on 4 vCPUs (AMD EPYC).", "r²SCAN single point, 8 runs: from 10 s (13 atoms, 192 k-points, spin-polarised, light settings) to 46 s (26 atoms, 96 k-points, spin-polarised, light settings) on 16 vCPUs, summing to 2.6 min.", "r²SCAN relaxation, 2 runs (13 atoms): 14 s (192 k-points, 6 steps) and 41 s (450 k-points, 5 steps) on 16 vCPUs (AMD EPYC).", "r²SCAN single point with band energies (13 atoms, 225 k-points, bands at 330 k-points): 18 s on 16 vCPUs (AMD EPYC).", "Together these used 65 vCPU-minutes."]}}